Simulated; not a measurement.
{"formula": "Mn2ScO5", "space_group": "Pbam", "property": "refractive index and optical absorption", "method": {"name": "r²SCAN+U by independent particles, moved to HSE06's gap, without excitons, local fields, phonons or spin–orbit coupling", "program": "dft", "known_error": "We have no test on magnets, and in our tests on 54 other crystals with direct gaps over 1.2 eV, it missed the refractive index measured below the gap by 3% on average."}, "notes": ["In a magnet one shift for all transitions is crude, and those within an ion's own shell, which colour many such crystals, are missing.", "The onsets share the error of HSE06's gap. In our tests on 44 magnetic insulators of 3d metals, HSE06 missed the measured gap, mostly an edge of absorption, by 0.7 eV on average, and was usually too wide.", "Coordinates of k are in the reciprocal axes of the conventional cell.", "The remaining notes are on the crystal's structure and ground state.", "In our tests on oxides, the gap in r²SCAN with a U missed measured ones by 0.5 eV on average, and was about as often too wide as too narrow.", "r²SCAN+U can choose the wrong magnetic order, or give one to a crystal that really has none."], "caution": "The crystal's structure or ground state is in some doubt; see the notes after the results.", "values": {"refractive_index_at_long_wavelengths": 2.3, "electronic_permittivity": 5.28, "refractive_index_at_589_nm": 2.39, "refractive_index_at_589_nm_by_polarisation": {"along a": 2.28, "along b": 2.41, "along c": 2.46}, "birefringence_at_long_wavelengths": 0.161, "birefringence_at_589_nm": 0.176, "abbe_number": 20, "onset_of_direct_absorption_at_1_per_μm_eV": 3.59, "onset_above_band_gap_eV": 0.55, "onset_of_direct_absorption_at_10_per_μm_eV": 4.3, "direct_absorption_at_589_nm_per_μm": 0, "efficiency_of_an_ideal_solar_cell_0.5_μm_thick_by_direct_absorption_percent": 1.1}, "structure": {"cell": {"a": 7.17, "b": 8.123, "c": 5.606}, "sites": [["Mn", "4e", 0, 0, 0.2471], ["Mn", "4g", 0.0916, 0.3443, 0], ["Sc", "4h", 0.1459, 0.6604, 0.5], ["O", "4f", 0, 0.5, 0.2385], ["O", "4g", 0.1381, 0.9094, 0], ["O", "4h", 0.1585, 0.9273, 0.5], ["O", "8i", 0.1332, 0.1987, 0.2601]], "relaxed_in": "r²SCAN+U (U = 1.7 eV on Mn)", "starting_structure": "a calculated one from the Materials Project"}, "ground_state": {"method": "r²SCAN+U", "program": "dft", "energy_above_hull_meV_per_atom": 8, "magnetic_order": "antiferromagnetic"}, "notes_on_the_results": {"notes": ["Every transition is moved up by 1.46 eV, which makes the least direct gap 3.14 eV, as in HSE06. The band gap in HSE06 is 3.05 eV, and without phonons nothing is absorbed between the two.", "The transition across r²SCAN+U's least direct gap, at the zone-boundary point k = (0, 0, 0.5), is forbidden or nearly so: its Kane energy 2|p|²/m is under 0.01 eV. The first transition at that point whose mean Kane energy is 1 eV or more lies 1.95 eV higher.", "Direct absorption that is under 1 per μm, but can still matter in a thick piece, begins at the least direct gap of 3.14 eV.", "Some polarisation reaches 1 per μm at 3.47 eV, and at 3.61 eV all of them do, a spread of 0.14 eV. By axis, it is first reached at 3.58 eV along a, 3.61 eV along b and 3.47 eV along c. In between, the strongest absorption falls back to 0.91 per μm, at 3.54 eV.", "Up to 10 eV, the mean ε₂, smoothed by 0.1 eV, has a peak of 7.5 at 6.0 eV.", "Sunlight (AM1.5G) offers 1.6 mA/cm² above the band gap of 3.05 eV, of which a film 500 nm thick on a mirror, with no reflection at its front, absorbs 0.4 by direct transitions. With only the radiative loss of a perfect absorber with that gap, a film's efficiency would be 1.1%.", "The remaining notes are on the crystal's structure and ground state.", "Learned potentials relaxed some other structures of this formula and put them higher, and DFT didn't calculate them, so one may still be lower."]}, "run_times": {"this_property": ["HSE06 single point with band energies (32 atoms, 36 k-points, bands at 6 k-points, spin-polarised): 95 s on 16 vCPUs (AMD EPYC).", "r²SCAN+U single point with independent-particle optics (32 atoms, 120 k-points, 60-point k-mesh for the optics, 281 bands, k·p interpolation between the k-points, spin-polarised): 2.1 min on 16 vCPUs (AMD EPYC).", "r²SCAN+U single point with independent-particle optics (32 atoms, 120 k-points, 1 k-point for the optics, 102 empty bands, spin-polarised): 67 s on 16 vCPUs (AMD EPYC).", "Together these used 77 vCPU-minutes."]}}